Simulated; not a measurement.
{"material": "amorphous Al₃₅Si₃₅K₂₅Sr₅ oxide", "nominal_atomic_percent": {"Al": 14.58, "K": 10.42, "O": 58.33, "Si": 14.58, "Sr": 2.08}, "how_its_cells_were_made": "The learned potential PET-MAD-S 1.6 cooled 6 melts of about 97 atoms (starting temperature 3800 to 4400 K) at 83 to 97 K/ps, with its pressure corrected to DFT's, to 45% of their starting temperature, and then to 300 K in a few ps. VASP, in r²SCAN+rVV10 without spin, then relaxed each glass's atoms and volume at 0 K. Springs kept the hot anions from pairing. So fast a quench leaves more disorder than a real glass has, and the composition may really crystallise or unmix.", "cells": 6, "density": {"method": "The volume that VASP's r²SCAN+rVV10 gave after the learned potential's quench.", "known_error": "It was 4% from the measured density (root mean square) in 45 oxide glasses and dense films.", "caution": "Some of these results are doubtful; see the notes after them.", "g_per_cm3": 2.52, "notes_on_the_results": {"caution": ["In cell 3, 8.8% of the volume lies over 2.2 Å from any atom, where another cell of this glass has 1%. Such holes can put the density, the conductivity and the dielectric constants far under a dense film's."]}}, "thermal_conductivity": {"method": "Calculated by the harmonic theory of Allen and Feldman, in r²SCAN+rVV10 without spin, by our plane-wave PAW DFT code. That relaxed each cell's atoms again at its volume, to 0.003 eV/Å, and found its force constants by perturbation theory, at 500 eV and Γ. They were interpolated to 4×4×4 wavevectors, with the long-ranged forces of the Born charges. A mode's diffusivity sums its couplings to the others by the heat flux, and we gave that sum's delta function a Gaussian's standard deviation of 1.2 to 1.3 meV, which is four spacings of the lower half of the modes. The modes have Bose–Einstein statistics, and the structure is frozen at every temperature. Anharmonicity, the long free paths of sound waves, any electrons' heat and a film's interfaces are left out.", "known_error": "It usually reads low, and it failed its check on films. For about 55 bulk oxide glasses at room temperature, it gave a median 0.8 of the measured value, and 0.65 to 1.1 for eight in ten. About a quarter of those were measured as diffusivities, which we multiplied by our own heat capacities. For 19 oxide and nitride films the median was 0.8 too, but that range was 0.5 to 1.6, and it predicted the changes between one laboratory's films no better than assuming none. In–Zn and In–Ga–Zn oxides read 0.45 to 0.75, and no oxide of Hf or Zr could be checked. Other temperatures are nearly unchecked, and the cold values can be much lower still, as Si₃N₄'s was at 100 K.", "numerical_tests": "In tests on three to fourteen oxide cells each, other k-points, a higher cutoff or HSE06 moved the value at 300 K by under 2%. Twice the atoms moved Al₂O₃'s by 2%, and SiO₂'s by −1 ± 8%. VASP's force constants, with our own sum, agreed within 3% in two cells.", "cautions": ["Some of these results are doubtful; see the notes after them."], "at_300_k_w_per_m_k": 0.731, "its_standard_error_over_the_cells": 0.03, "by_cell_at_300_k_w_per_m_k": {"1": 0.685, "2": 0.67, "3": 0.647, "4": 0.782, "5": 0.846, "6": 0.756}, "thermal_diffusivity_at_300_k_mm2_per_s": 0.403, "by_temperature_w_per_m_k": {"100 K": 0.391, "150 K": 0.526, "200 K": 0.618, "250 K": 0.683, "300 K": 0.731, "400 K": 0.795, "500 K": 0.834, "600 K": 0.858}, "notes_on_the_results": {"cautions": ["In cell 3, some interpolated modes away from Γ are imaginary, and are left out."]}}, "minimum_thermal_conductivity": {"method": "Cahill and Pohl's formula, for comparison, with the speeds of sound from Voigt's averages of VASP's r²SCAN+rVV10 elastic constants. For those a learned potential proposed how the ions follow a strain.", "known_error": "For about 75 oxides and nitrides, the value at 300 K was a median 1.0 times the measured one, and 0.7 to 1.6 for eight in ten. Such cells' Young's moduli average about a fifth under the measured ones, so the speeds are probably a tenth low.", "longitudinal_and_transverse_speeds_km_per_s": [5.28, 2.98], "at_300_k_w_per_m_k": 0.91, "at_high_temperature_w_per_m_k": 1.0}, "thermodynamics": {"method": "Our harmonic sums over the same r²SCAN+rVV10 modes of our DFT code, at constant volume.", "known_error": "They weren't checked against measurements. They leave out anharmonicity, expansion, the glass transition and the configurational entropy.", "heat_capacity_j_per_g_k": {"100 K": 0.308, "150 K": 0.444, "200 K": 0.554, "250 K": 0.643, "300 K": 0.716, "400 K": 0.823, "500 K": 0.892, "600 K": 0.937}, "vibrational_entropy_at_300_k_j_per_k_and_mole_of_atoms": 18.2, "zero_point_energy_mev_per_atom": 86.4}, "vibrations": {"method": "Our sums over the same harmonic r²SCAN+rVV10 modes and Allen–Feldman diffusivities of our DFT code, with the cells pooled. A participation ratio is 1 where all atoms share a mode's energy equally.", "known_error": "They weren't checked against measurements. In four cells of various glasses, VASP's wavenumbers agreed within about 5 cm⁻¹ (root mean square). So small a cell describes the lowest band poorly, and overstates a localised mode's participation ratio.", "columns": ["per cent of the modes", "their mean diffusivity in mm²/s", "per cent of the conductivity at 300 K", "their mean participation ratio at Γ", "per cent of the infrared intensity at Γ, by the Born charges of every cell"], "by_wavenumber_per_cm": {"0 to 100": [10.3, 0.57, 21.5, 0.18, 1.1], "100 to 200": [16.3, 0.501, 29.2, 0.34, 2.5], "200 to 300": [12.9, 0.455, 19.4, 0.44, 2.8], "300 to 400": [11.8, 0.377, 13.2, 0.43, 5.3], "400 to 500": [9.9, 0.286, 7.3, 0.4, 9.0], "500 to 600": [6.2, 0.232, 3.1, 0.33, 4.2], "600 to 700": [6.9, 0.229, 2.8, 0.29, 7.8], "700 to 800": [6.8, 0.151, 1.5, 0.21, 10.2], "800 to 900": [3.4, 0.086, 0.3, 0.09, 10.6], "900 to 1000": [6.8, 0.151, 0.8, 0.15, 25.4], "1000 to 1100": [6.7, 0.2, 0.8, 0.15, 16.3], "1100 to 1200": [2.0, 0.154, 0.2, 0.07, 4.5], "1200 to 1300": [0.1, 0.033, 0.0, 0.02, 0.2]}}, "dielectric_response": {"method": "Perturbation theory in r²SCAN+rVV10 by our DFT code, on a shifted 2×2×2 mesh, with the ions' part from the harmonic modes at Γ. One soft mode can dominate that part in a cell, so these are medians over every cell.", "known_error": "These weren't themselves checked against measurements. In 356 oxide cells both constants were a median 2% above those of a method in VASP, whose static constant erred by about 25% against measured oxides. That one was 1.6 to 1.8 times too high for five of nine films with much La or Zr, and only 0.4 to 0.6 of the four highest measured constants, those of Nb₂O₅, SrTa₂O₆, LaLuO₃ and a bismuth borate.", "electronic_dielectric_constant": 2.32, "static_dielectric_constant": 7.01, "mean_born_charges_e": {"Al": 2.52, "K": 1.18, "O": -1.66, "Si": 2.97, "Sr": 2.35}}, "run_times": ["r²SCAN+rVV10 relaxation, perturbation theory with a field and Allen–Feldman sums in our DFT code, 6 runs (96 to 103 atoms): 406 to 846 s each on 16 vCPUs (AMD EPYC)."]}